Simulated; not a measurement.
{"formula": "La3AuO6", "space_group": "P2/m", "property": "electric field gradients and quadrupole couplings", "method": {"name": "r²SCAN", "program": "dft", "known_error": "These runs use's own PAW data, which differ from the ground state's."}, "notes": ["The gradients are for atoms at rest. Vzz is the tensor's principal value of largest size. A coupling is the size of eQVzz/h, for the isotope's tabulated quadrupole moment Q (Stone, IAEA, INDC(NDS)-0833, 2021). A site's number counts its element's sites in the structure's order.", "Spin–orbit coupling is left out, which can move the gradients at and beside Au. In our tests it moved some heavy elements' by next to nothing, and Bi's in Bi₂Se₃ by over half.", "The remaining notes are on the crystal's structure and ground state.", "In our tests on compounds of Rh, Ir, Pd, Pt or Au with oxygen or a halogen, the gap in r²SCAN was typically 30 to 50% narrower than HSE06's, which may itself be too wide."], "structure": {"cell": {"a": 3.993, "b": 5.75, "c": 6.979, "beta": 104.16}, "sites": [["La", "1a", 0, 0, 0], ["La", "2n", 0.3859, 0.5, 0.726], ["Au", "1c", 0, 0, 0.5], ["O", "2j", 0.5, 0.2537, 0], ["O", "4o", 0.1378, 0.2494, 0.3336]], "relaxed_in": "r²SCAN", "starting_structure": "a guess, made by putting other elements into another crystal's structure, and relaxing or resizing it with learned potentials"}, "values": {"sites": {"La1": {"Vzz_1e21_V_per_m2": -14.0, "asymmetry": 0.68, "isotope": "139La", "quadrupole_coupling_size_MHz": 70.0, "highest_NQR_line_MHz": 14.3}, "La2": {"Vzz_1e21_V_per_m2": 10.1, "asymmetry": 0.41, "isotope": "139La", "quadrupole_coupling_size_MHz": 50.3, "highest_NQR_line_MHz": 10.6}, "Au": {"Vzz_1e21_V_per_m2": 18.3, "asymmetry": 0.13, "Vzz_axis": "at 87° to its shortest bond (to O)", "isotope": "197Au", "quadrupole_coupling_size_MHz": 242, "highest_NQR_line_MHz": 121}, "O1": {"Vzz_1e21_V_per_m2": 1.09, "asymmetry": 0.17, "isotope": "17O", "quadrupole_coupling_size_MHz": 0.674, "highest_NQR_line_MHz": 0.201}, "O2": {"Vzz_1e21_V_per_m2": 12.7, "asymmetry": 0.19, "isotope": "17O", "quadrupole_coupling_size_MHz": 7.88, "highest_NQR_line_MHz": 2.35}}}, "ground_state": {"method": "r²SCAN", "program": "dft", "energy_above_hull_meV_per_atom": 0, "magnetic_order": "none"}, "notes_on_the_results": {"notes": ["By Löwdin's projections in the DFT code, Au's d orbitals hold 9.01 electrons, and dxy + dx²−y² − (dxz + dyz)/2 − dz² is −0.64, with z along the axis of Vzz. These counts move charge from anions to cations, so they compare only between sites with like neighbours, and to about 0.03 electron. A positive imbalance makes Vzz more positive, but uneven p orbitals, which aren't counted, often outweigh it.", "The gradient at Au is less sure than the known error says. Those of linear gold(I) were 11 to 38% too small, and those of square-planar gold(III) up to 1.9 mm/s off, most of all where the measured one is near zero."]}, "run_times": {"this_property": ["r²SCAN single point with electric field gradients (10 atoms, 256 k-points): 1.8 min on 4 vCPUs (Intel Xeon).", "r²SCAN single point (10 atoms, 256 k-points): 23 s on 4 vCPUs (AMD EPYC).", "Together these used 8.7 vCPU-minutes."]}}